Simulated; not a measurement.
{"formula": "Y2Pd3Ge5", "space_group": "Ibam", "property": "plasma frequency and Fermi velocity", "method": {"name": "r²SCAN", "program": "The DFT code and BoltzTraP2 26.3.1", "known_error": "In our tests on 28 metals, its plasma frequencies missed the measured ones by 13% in the median and were mostly too high, most of all in the magnets Fe and FeSn, at 1.7 and 2.6 times the measured."}, "notes": ["BoltzTraP2 interpolated the bands from 1718 irreducible k-points. The sums over the Fermi surface are at 300 K, without spin–orbit coupling. The plasma frequency is Drude's, unscreened. All electrons are taken to have one mean free path λ, which isn't calculated. Correlations that make electrons heavier are left out."], "structure": {"cell": {"a": 10.183, "b": 11.82, "c": 6.147}, "sites": [["Y", "8j", 0.2286, 0.3698, 0], ["Pd", "4a", 0, 0, 0.25], ["Pd", "8j", 0.1108, 0.6419, 0], ["Ge", "4b", 0.5, 0, 0.25], ["Ge", "8g", 0, 0.2236, 0.25], ["Ge", "8j", 0.1575, 0.1051, 0]], "relaxed_in": "r²SCAN", "starting_structure": "a calculated one from the Alexandria database"}, "values": {"plasma_frequency_eV": 3.06, "rms_fermi_velocity_1e5_m_per_s": 4.52, "resistivity_times_mean_free_path_1e-16_ohm_m2": 26.6, "lowest_plasma_frequency_eV": 2.35, "highest_plasma_frequency_eV": 3.37, "resistivity_times_mean_free_path_along_best_axis_1e-16_ohm_m2": 22.3, "resistivity_times_mean_free_path_along_worst_axis_1e-16_ohm_m2": 43.1}, "ground_state": {"method": "r²SCAN", "program": "dft", "energy_above_hull_meV_per_atom": 33, "magnetic_order": "none"}, "notes_on_the_results": {"notes": ["The plasma frequency is 3.37 eV along c, 3.34 along b and 2.35 along a, with a root mean square of 3.06. On their own k-mesh, these sums have 0.32 states per eV and atom at the Fermi level.", "The resistivity times λ is 22.3 × 10⁻¹⁶ Ω m² along b, 22.5 along c and 43.1 along a, with a harmonic mean of 26.6."]}, "run_times": {"this_property": ["r²SCAN single point with band energies, 10 runs (20 atoms, 144 k-points): from 22 s (bands at 51 k-points) to 2.7 min (bands at 859 k-points) on 16 vCPUs (Intel Xeon), summing to 13 min.", "BoltzTraP2, band interpolation and Boltzmann transport, 5 runs (20 atoms, 6 bands): from 3 s (265 irreducible k-points) to 21 s (1,718 irreducible k-points) on 4 vCPUs (Intel Xeon), summing to 41 s.", "Together these used 3.6 vCPU-hours."]}}